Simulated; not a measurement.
{"formula": "Nd2SiO4Se", "space_group": "Pbcm", "property": "phonon spectrum", "method": {"name": "harmonic phonons by finite displacements in r²SCAN", "program": "Our DFT code for the forces and phonopy 4.13 for the interpolation, with our own scripts for the force constants and sums", "known_error": "In our tests of r²SCAN on insulators without moments, the highest optical frequency at Γ, without any longitudinal shift, was typically 1.3% from the measured one (91 crystals) and the entropy at 298 K 1.2% (62), with nine in ten within about 6 and 4%, but one soft polar mode was 30% too low."}, "notes": ["The force constants are from frozen waves at 8 distinct wavevectors, on a superlattice that is at least 12 Å across.", "The LO–TO splitting is from Born charges and ε∞ found by perturbation theory in our DFT code with r²SCAN.", "The optical frequencies at Γ are without the shift of the longitudinal modes.", "The sums over the modes are given whether or not the crystal survives to each temperature, and leave out anharmonicity and thermal expansion.", "The sums also lack the part of the 4f electrons that are held in the core.", "An instability between the calculated wavevectors could be missed, as could a weak one to a uniform strain.", "The Debye temperature is that of a Debye spectrum with the same mean frequency, and can lie far from the usual one, which rests on the sound waves.", "The dispersion's lines are in the reciprocal axes of the conventional cell, and run from Γ up to the wave that doubles the primitive cell. A point with * is interpolated, which is least sure for the lowest branches, and can make a real mode imaginary. At ζ = 0 the longitudinal modes have their shift for that direction. Only the lowest and the highest modes are listed, and … stands for the rest.", "Wavevectors q are in the reciprocal axes of the conventional cell.", "Our tests of these vibrations against measurement had no crystal with a partly filled 4f shell in the core.", "The remaining notes are on the crystal's structure and ground state.", "Nd is calculated as trivalent, with its 4f electrons held in the core, so their moment and levels are left out. Its PAW file is pslibrary's, regenerated with an added f projector that was set by agreement with VASP.", "The gap in r²SCAN is usually too narrow, but the 4f levels that are left out, above all Pr's and Tb's, can really lie inside a wide gap, and make the real one narrower still."], "values": {"has_imaginary_modes": false, "highest_frequency_cm-1": 986, "optical_frequencies_at_gamma_cm-1": [42, 53, 56, 63, 65, 78, 90, 97, 101, 106, 107, 111, 113, 113, 116, 121, 127, 128, 128, 133, 133, 134, 138, 139, 143, 149, 152, 155, 162, 164, 171, 182, 187, 208, 221, 223, 233, 233, 249, 253, 257, 259, 261, 265, 270, 278, 281, 285, 289, 295, 309, 315, 315, 315, 337, 361, 362, 362, 370, 373, 390, 425, 444, 456, 458, 465, 473, 501, 519, 527, 527, 528, 550, 553, 553, 556, 581, 828, 830, 836, 838, 839, 845, 854, 864, 911, 913, 918, 918, 921, 923, 926, 960], "highest_longitudinal_frequency_at_gamma_cm-1": 978, "frequencies_at_zone_boundary_cm-1": {"q = (1/2, 0, 0)": [39, 39, 56, 56, 64, 67, 72, 79, 82, 82, 85, 85, 109, 112, 119, 122, 123, 126, 130, 131, 135, 137, 138, 145, 146, 148, 150, 157, 157, 162, 169, 171, 172, 195, 203, 204, 204, 218, 219, 232, 236, 253, 253, 259, 259, 260, 260, 263, 282, 285, 291, 296, 301, 307, 313, 320, 321, 341, 353, 361, 364, 369, 369, 374, 428, 434, 435, 452, 460, 475, 481, 509, 527, 535, 535, 553, 563, 578, 582, 584, 828, 831, 836, 838, 842, 844, 854, 859, 900, 913, 913, 918, 918, 936, 938, 986], "q = (0, 0, 1/2)": [42, 42, 43, 43, 53, 53, 67, 67, 83, 83, 98, 98, 100, 100, 109, 109, 118, 118, 125, 125, 128, 128, 129, 129, 148, 148, 148, 148, 149, 149, 163, 163, 166, 166, 177, 177, 218, 218, 228, 228, 240, 240, 256, 256, 264, 264, 278, 278, 280, 280, 294, 294, 309, 309, 315, 315, 325, 325, 361, 361, 367, 367, 383, 383, 443, 443, 462, 462, 465, 465, 512, 512, 523, 523, 550, 550, 555, 555, 571, 571, 832, 832, 837, 837, 851, 851, 854, 854, 916, 916, 919, 919, 923, 923, 954, 954], "q = (1/2, 0, 1/2)": [42, 42, 62, 62, 66, 66, 79, 79, 80, 80, 93, 93, 111, 111, 117, 117, 120, 120, 133, 133, 137, 137, 137, 137, 148, 148, 160, 160, 161, 161, 168, 168, 184, 184, 192, 192, 213, 213, 226, 226, 244, 244, 254, 254, 261, 261, 267, 267, 287, 287, 297, 297, 301, 301, 311, 311, 330, 330, 362, 362, 363, 363, 372, 372, 431, 431, 447, 447, 465, 465, 493, 493, 532, 532, 547, 547, 571, 571, 581, 581, 832, 832, 838, 838, 844, 844, 853, 853, 904, 904, 916, 916, 930, 930, 958, 958], "q = (0, 1/2, 0)": [54, 54, 65, 65, 70, 70, 91, 91, 94, 94, 95, 95, 96, 96, 104, 104, 107, 107, 122, 122, 128, 128, 130, 130, 137, 137, 140, 140, 154, 154, 163, 163, 166, 166, 174, 174, 223, 223, 243, 243, 243, 243, 259, 259, 261, 261, 272, 272, 279, 279, 285, 285, 310, 310, 319, 319, 324, 324, 345, 345, 367, 367, 377, 377, 446, 446, 462, 462, 483, 483, 508, 508, 519, 519, 539, 539, 555, 555, 573, 573, 831, 831, 837, 837, 842, 842, 878, 878, 907, 907, 916, 916, 926, 926, 949, 949], "q = (0, 1/2, 1/2)": [58, 58, 58, 58, 75, 75, 75, 75, 91, 91, 91, 91, 102, 102, 102, 102, 120, 120, 120, 120, 131, 131, 131, 131, 144, 144, 144, 144, 155, 155, 155, 155, 169, 169, 169, 169, 235, 235, 235, 235, 249, 249, 249, 249, 264, 264, 264, 264, 282, 282, 282, 282, 314, 314, 314, 314, 334, 334, 334, 334, 374, 374, 374, 374, 453, 453, 453, 453, 495, 495, 495, 495, 531, 531, 531, 531, 564, 564, 564, 564, 833, 833, 833, 833, 859, 859, 859, 859, 912, 912, 912, 912, 939, 939, 939, 939], "q = (1/2, 1/2, 0)": [58, 58, 65, 65, 71, 71, 86, 86, 92, 92, 95, 95, 102, 102, 109, 109, 121, 121, 129, 129, 133, 133, 145, 145, 148, 148, 157, 157, 161, 161, 168, 168, 186, 186, 198, 198, 218, 218, 230, 230, 249, 249, 255, 255, 257, 257, 262, 262, 276, 276, 284, 284, 316, 316, 324, 324, 325, 325, 343, 343, 356, 356, 366, 366, 441, 441, 451, 451, 466, 466, 492, 492, 529, 529, 559, 559, 564, 564, 577, 577, 831, 831, 839, 839, 841, 841, 862, 862, 903, 903, 913, 913, 935, 935, 954, 954], "q = (1/2, 1/2, 1/2)": [59, 59, 59, 59, 78, 78, 78, 78, 92, 92, 92, 92, 116, 116, 116, 116, 120, 120, 120, 120, 137, 137, 137, 137, 155, 155, 155, 155, 163, 163, 163, 163, 194, 194, 194, 194, 221, 221, 221, 221, 253, 253, 253, 253, 260, 260, 260, 260, 280, 280, 280, 280, 321, 321, 321, 321, 332, 332, 332, 332, 362, 362, 362, 362, 447, 447, 447, 447, 477, 477, 477, 477, 545, 545, 545, 545, 572, 572, 572, 572, 834, 834, 834, 834, 852, 852, 852, 852, 907, 907, 907, 907, 945, 945, 945, 945]}, "dispersion_cm-1": {"(ζ, 0, 0)": {"ζ = 0": [0, 0, 0, 42, 53, 56, 63, 65, 78, 90, 97, 101, 107, 111, 113, 113, 116, "…", 918, 921, 923, 960, 978], "ζ = 1/4*": [36, 37, 41, 47, 61, 62, 63, 71, 73, 90, 101, 102, 106, 112, 112, "…", 918, 919, 931, 947, 982], "ζ = 1/2": [39, 39, 56, 56, 64, 67, 72, 79, 82, 82, 85, 85, 109, 112, 119, "…", 918, 918, 936, 938, 986]}, "(0, ζ, 0)": {"ζ = 0": [0, 0, 0, 42, 56, 63, 65, 71, 78, 90, 97, 101, 106, 107, 111, 113, 113, "…", 918, 921, 923, 926, 970], "ζ = 1/4*": [33, 34, 57, 61, 64, 67, 70, 78, 82, 92, 94, 98, 105, 105, 106, "…", 919, 921, 926, 936, 962], "ζ = 1/2": [54, 54, 65, 65, 70, 70, 91, 91, 94, 94, 95, 95, 96, 96, 104, 104, 107, 107, 122, 122, 128, 128, 130, 130, 137, 137, 140, 140, 154, 154, "…", 878, 878, 907, 907, 916, 916, 927, 927, 949, 949]}, "(0, 0, ζ)": {"ζ = 0": [0, 0, 0, 53, 55, 56, 63, 65, 78, 90, 97, 101, 106, 107, 111, 113, 113, "…", 921, 923, 926, 946, 960], "ζ = 1/4*": [21, 22, 40, 53, 53, 60, 60, 63, 72, 94, 97, 100, 102, 104, 111, 114, "…", 921, 921, 925, 949, 958], "ζ = 1/2": [42, 42, 43, 43, 53, 53, 67, 67, 83, 83, 98, 98, 100, 100, 109, 109, 118, 118, 125, 125, 128, 128, 129, 129, 148, 148, 148, 148, 149, 149, "…", 854, 854, 916, 916, 919, 919, 923, 923, 954, 954]}}, "density_of_states": {"bin_width_cm-1": 50, "percent_of_modes": [1, 11, 15, 10, 6, 11, 7, 5, 2, 5, 4, 5, 0, 0, 0, 0, 6, 2, 7, 1]}, "mean_frequency_cm-1": 362, "mean_frequency_by_element_cm-1": {"Nd": 131, "Si": 585, "O": 481, "Se": 127}, "debye_temperature_of_the_mean_frequency_K": 695, "widest_gap_cm-1": 244, "branch_groups": [{"branches": 64, "range_cm-1": [0, 392], "kinetic_energy_percent": {"Nd": 37, "O": 37, "Se": 19}}, {"branches": 16, "range_cm-1": [425, 584], "kinetic_energy_percent": {"O": 85, "Si": 14}}, {"branches": 8, "range_cm-1": [828, 889], "kinetic_energy_percent": {"O": 80, "Si": 20}}, {"branches": 8, "range_cm-1": [900, 986], "kinetic_energy_percent": {"O": 55, "Si": 45}}], "zero_point_energy_meV_per_atom": 67.4, "vibrational_free_energy_meV_per_atom": {"50 K": 67, "100 K": 65, "200 K": 53, "298 K": 34, "600 K": -62, "1000 K": -243}, "vibrational_entropy_J_per_K_mol_atoms": {"50 K": 2.1, "100 K": 6.8, "200 K": 15.6, "298 K": 22.5, "600 K": 37.2, "1000 K": 49.3}, "isochoric_heat_capacity_J_per_K_mol_atoms": {"50 K": 4.3, "100 K": 9.5, "200 K": 15.7, "298 K": 18.9, "600 K": 22.8, "1000 K": 24.1}, "isochoric_specific_heat_at_298_K_J_per_g_K": 0.329, "mean_on_site_force_constant_N_per_m": {"Nd": 185, "Si": 717, "O": 272, "Se": 86}, "rms_displacement_along_one_axis_at_298_K_Å": {"Nd": 0.077, "Si": 0.062, "O": 0.078, "Se": 0.095}, "rms_displacement_along_one_axis_at_0_K_Å": {"Nd": 0.033, "Si": 0.04, "O": 0.054, "Se": 0.044}, "rms_displacement_by_axis_at_298_K_Å": {"Nd": {"a": 0.072, "b": 0.074, "c": 0.085}, "Si": {"a": 0.059, "b": 0.065, "c": 0.063}, "O": {"a": 0.076, "b": 0.079, "c": 0.078}, "Se": {"a": 0.089, "b": 0.105, "c": 0.089}}}, "structure": {"cell": {"a": 6.204, "b": 7.197, "c": 11.054}, "sites": [["Nd", "4c", 0.1079, 0.25, 0], ["Nd", "4d", 0.3718, 0.5352, 0.25], ["Si", "4c", 0.612, 0.25, 0], ["O", "8e", 0.2309, 0.5753, 0.0324], ["O", "8e", 0.4511, 0.2341, 0.6173], ["Se", "4d", 0.0781, 0.8895, 0.25]], "relaxed_in": "r²SCAN", "starting_structure": "a calculated one from the Materials Project"}, "ground_state": {"method": "r²SCAN", "program": "our DFT code", "energy_above_hull_meV_per_atom": 0, "magnetic_order_without_4f_moments": "none"}, "notes_on_the_results": {"notes": ["The zone's boundary is listed only where a wave doubles the cell. The softest mode there has 91% of its kinetic energy on Nd. Nd moves furthest."]}, "run_times": {"this_property": ["Our DFT code, r²SCAN single point (32 atoms, 32 k-points): 38 s on 4 vCPUs (AMD EPYC).", "Our DFT code, r²SCAN single point, 118 runs: from 18 s (32 atoms, 32 k-points) to 73 s (64 atoms, 16 k-points) on 16 vCPUs (AMD EPYC), summing to 84 min.", "Our DFT code, r²SCAN DFPT permittivity and Born charges with their ground state (32 atoms, 24 k-points, 192-point k-mesh for the field's response in a reduced basis): 5.6 min on 16 vCPUs (AMD EPYC).", "phonopy, phonon spectrum and thermal properties from given force constants (32 atoms): 5 s on 4 vCPUs (AMD EPYC).", "phonopy, phonon density of states from given force constants (32 atoms): 3 s on 4 vCPUs (AMD EPYC).", "phonopy, phonon dispersion from given force constants (32 atoms): 2 s on 4 vCPUs (AMD EPYC).", "Together these used 24 vCPU-hours."]}}